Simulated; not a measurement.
{"formula": "Nb3O7F", "space_group": "Cm", "property": "electronic permittivity and Born charges", "method": {"name": "HSE06 perturbation theory, with the ions held, on the structure from r²SCAN", "program": "dft", "known_error": "In our tests of HSE06 on 19 crystals without moments, the electronic permittivity was typically 2% from the measured one, and at worst 35% too low."}, "notes": ["The indices and the reflectance, at normal incidence, hold well below the gap and above the vibrations, and the polarisability is by Clausius and Mossotti's relation. A single permittivity is a mean over directions, and the single index and the reflectance follow from the mean electronic permittivity. The principal indices are listed lowest first, and the birefringence is their spread.", "Tensors have x along a and y in the plane of a and b, and a Born tensor is that of the atom at its site's listed position, with a row for each direction of the field. An element's sites are numbered in the structure's order.", "The structure's stability wasn't tested in HSE06.", "The remaining notes are on the crystal's structure and ground state.", "The gap in r²SCAN is typically 20 to 30% too narrow, by our tests."], "caution": "Some of these results are doubtful; see the notes after them.", "structure": {"cell": {"a": 10.667, "b": 6.418, "c": 3.943, "beta": 90.16}, "sites": [["Nb", "2a", 0, 0, 0], ["Nb", "2a", 0.3019, 0, 0.1137], ["Nb", "2a", 0.6045, 0, 0.0911], ["O", "2a", 0.302, 0, 0.5639], ["O", "2a", 0.6134, 0, 0.5434], ["O", "2a", 0.9913, 0, 0.5493], ["O", "4b", 0.1569, 0.192, 0.0439], ["O", "4b", 0.4475, 0.1922, 0.0556], ["F", "2a", 0.8024, 0, 0.0476]], "relaxed_in": "r²SCAN", "starting_structure": "a guess, made by putting other elements into another crystal's structure, and relaxing or resizing it with learned potentials"}, "values": {"electronic_permittivity": 4.64, "refractive_index": 2.15, "principal_refractive_indices": [2.096, 2.123, 2.241], "birefringence": 0.145, "reflectance_below_the_gap": 0.134, "electronic_polarisability_Å3_per_formula_unit": 17.7, "electronic_permittivity_tensor": [[4.41, 0, 0.09], [0, 4.51, 0], [0.09, 0, 5.01]], "born_charges_e": [{"site": "Nb1", "mean": 6.54, "tensor": [[5.24, 0, 0.2], [0, 6.86, 0], [0.27, 0, 7.52]]}, {"site": "Nb2", "mean": 7.06, "tensor": [[8.72, 0, 0.07], [0, 5.33, 0], [0.05, 0, 7.14]]}, {"site": "Nb3", "mean": 6.55, "tensor": [[5.23, 0, 0.18], [0, 6.9, 0], [0.18, 0, 7.51]]}, {"site": "O1", "mean": -2.52, "tensor": [[-1.22, 0, 0.03], [0, -0.92, 0], [0.02, 0, -5.41]]}, {"site": "O2", "mean": -2.64, "tensor": [[-0.96, 0, -0.22], [0, -1.15, 0], [-0.14, 0, -5.81]]}, {"site": "O3", "mean": -2.63, "tensor": [[-0.95, 0, -0.21], [0, -1.13, 0], [-0.13, 0, -5.8]]}, {"site": "O4", "mean": -2.69, "tensor": [[-3.2, 0.73, -0.31], [0.9, -3.75, -0.03], [-0.26, -0.12, -1.11]]}, {"site": "O5", "mean": -2.68, "tensor": [[-3.22, -0.71, 0.19], [-0.89, -3.73, 0.38], [0.08, 0.36, -1.1]]}, {"site": "F", "mean": -1.62, "tensor": [[-3.22, 0, 0.21], [0, -0.92, 0], [0.1, 0, -0.71]]}]}, "ground_state": {"method": "r²SCAN", "program": "dft", "energy_above_hull_meV_per_atom": 1, "magnetic_order": "none"}, "notes_on_the_results": {"notes": ["Those differ slightly, which adds to the error of any difference between the runs, and can by itself fail a check.", "The field's first k-mesh was too coarse, so HSE06's response is from a finer one."]}, "run_times": {"this_property": ["HSE06 single point (11 atoms, 24 k-points): 9 s on 16 vCPUs (AMD EPYC).", "HSE06 DFPT permittivity and Born charges with their ground state (11 atoms, 24 k-points): 3.8 min on 16 vCPUs (AMD EPYC).", "HSE06 DFPT permittivity and Born charges with their ground state (11 atoms, 75 k-points, further k-points of its own for the field's response): 58 s on 16 vCPUs (AMD EPYC).", "Together these used 78 vCPU-minutes."]}}